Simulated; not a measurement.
{"material": "amorphous SiO₂/largely crystalline HfO₂ with an oxide layer of 50% Ac and 50% P", "family": "dipole layers between amorphous silica and largely crystalline hafnia", "design": {"dopant": "P", "codopant": "Ac", "share": 50}, "added_cations_1e14_per_cm2": {"Ac": 3.63, "P": 3.63}, "method": "Learned potentials made this structure. NEP89 quenched the two films, and PET-MAD relaxed them, and then, with every mass set to 25 u, melted the middle of the stack at 5000 K, held it at 3200 K for 4.5 ps, cooled it to 1400 K in 9 ps and then to 100 K, and relaxed it. r²SCAN at 500 eV (PAW, Γ point, dipole correction) then relaxed it for up to 12 steps, towards 0.12 eV/Å. Atoms tagged 0 stayed where the potentials put them, and those tagged 2 moved as one body. The undoped stacks' and crystalline oxides' values were calculated beforehand in the DFT code, with the same PAW files. A threshold shift is the vacuum step of a blank, which is the same stack with a layer of HfO₂, less this stack's. In trials with P alone, no chain of bonds joined the silica to the hafnia in 3 of 16 cells. The shift of such a cell is that of two separate faces with the oxide between them, and not of a bonded gate stack.", "check_against_measurements": "This method missed its check: for six elements, differences between mean shifts were 0.32 V off, where 0.25 was allowed and predicting no change gives 0.44. That supports a large change's direction, and not its size. The other quantities are unchecked. No measured shift was compared for Ac. No measured shift was compared for P.", "limits": "There is no silicon channel, gate metal or fixed charge, and the layer was put at the interface by hand. The potentials have no explicit long-range electrostatics. PET-MAD's energies favour large dipoles more than r²SCAN's do, so it probably exaggerates differences between layers. The slab's free faces can set its gap. The melt's height is fixed by an assumed volume for each oxide, which the added thickness mostly repeats.", "note": "This is one small glass. Its step scatters from glass to glass by 0.6 to 1.2 V, depending on the layer, so only the mean of many is a prediction. A state's shares are as the DFT code divides it among the atoms, and another division would give other shares.", "zero_of_the_shifts": "The blank only adds HfO₂ to HfO₂, which should shift nothing, yet its vacuum step lies 0.26 ± 0.05 V from that of the stack with no layer, for an unknown cause. So the zero of these shifts is unsure by about that much, and those from the blank were mostly more negative than the measured ones.", "threshold_shift_of_all_cells_V": {"mean": -0.328, "standard_error": 0.091, "cells": 127, "mean_from_the_stack_with_no_layer": -0.067}, "r2SCAN": {"vacuum_step_hafnia_less_silica_eV": -1.514, "slab_gap_eV": 3.502, "highest_filled_state_shares": {"O": 0.92, "Si": 0.01, "Hf": 0.01, "Ac": 0.07, "P": 0.0}, "lowest_empty_state_shares": {"O": 0.4, "Si": 0.0, "Hf": 0.6, "Ac": 0.0, "P": 0.0}, "threshold_shift_V": -0.104, "largest_force_left_eV_per_angstrom": 0.101, "dopants": {"Ac": {"effective_coordination_number": 5.11, "oxygen_bond_angstrom": 2.493, "share_of_its_oxygens_on_Si": 0.5, "share_of_its_oxygens_on_Hf": 0.19}, "P": {"effective_coordination_number": 3.83, "oxygen_bond_angstrom": 1.532, "share_of_its_oxygens_on_Si": 0.07, "share_of_its_oxygens_on_Hf": 0.6}}, "Si_O_Si_bridges": 44, "oxygens_on_one_Si": 8, "O_O_bonds": 0}, "structure_from_the_learned_potentials": {"cell_angstrom": [10.5, 10.5, 30.0], "elements": "O O O O O O Si Si O Si Si O Si Si O O O Si O O O O O Si O Si O O O O O O Si O O Si Si Si O Si O O O O Si O O O Si O O Si Si Si O Si O O O Si O Si O O O Si O O O Si O O O Hf O Hf O O Hf O O O O O Hf Hf O O O O O O Hf O Hf O O O O Hf O O O O O O Hf Hf Hf Hf O O Hf O O O Hf Hf O O O Hf O O O Hf Hf Hf O Hf O O O Hf Hf O O Hf O O O O O Hf O O O O Ac Ac O O P O O Ac O O O O P O P P O Ac O O", "tags": "010010110101110000001111100001100101110110010101000011100010001111111111211221122212122212112112111122211112121122222122212122222121121112112111111111111111111111111111", "positions_angstrom": [[6.141, 8.973, 7.334], [0.042, 3.364, 11.908], [9.391, 1.949, 9.094], [10.166, 5.298, 6.288], [0.869, 7.77, 9.918], [6.963, 2.756, 8.447], [8.343, 3.211, 9.226], [1.13, 9.766, 12.774], [1.742, 6.793, 5.516], [4.876, 8.754, 10.357], [8.683, 5.002, 6.894], [8.922, 0.353, 11.176], [8.966, 3.548, 12.211], [3.153, 8.407, 14.794], [5.403, 3.307, 6.489], [3.148, 7.397, 7.693], [1.824, 9.548, 8.017], [3.17, 6.574, 6.288], [3.683, 3.306, 8.467], [4.172, 9.455, 9.083], [6.497, 8.599, 10.488], [8.608, 2.171, 13.08], [8.866, 7.458, 11.002], [3.431, 3.366, 10.062], [4.4, 7.161, 10.336], [0.199, 6.823, 6.038], [8.494, 9.266, 6.61], [4.538, 7.1, 5.56], [6.724, 8.22, 5.039], [3.649, 1.897, 10.729], [2.305, 4.548, 12.838], [7.877, 6.436, 6.673], [0.592, 8.653, 8.604], [1.955, 3.971, 10.304], [10.077, 9.801, 9.088], [9.037, 0.418, 9.562], [10.477, 7.334, 11.183], [5.928, 7.245, 14.141], [7.638, 0.006, 8.848], [7.269, 7.362, 11.221], [0.581, 7.618, 16.924], [3.407, 5.007, 6.54], [8.854, 4.558, 8.468], [0.418, 5.858, 11.543], [5.357, 8.448, 5.977], [6.92, 7.461, 12.816], [4.016, 9.436, 6.319], [3.939, 1.223, 13.249], [8.147, 7.855, 5.828], [7.968, 3.675, 6.209], [6.979, 1.038, 6.501], [7.304, 10.127, 7.322], [3.533, 0.668, 11.802], [5.205, 5.757, 9.964], [7.974, 10.185, 13.617], [4.506, 4.257, 7.455], [0.11, 7.644, 7.44], [5.345, 5.358, 8.369], [3.514, 9.258, 16.106], [3.329, 9.028, 7.768], [9.567, 7.525, 5.06], [6.842, 2.643, 6.837], [8.13, 3.488, 10.803], [10.466, 0.227, 13.352], [4.486, 9.828, 11.536], [8.975, 0.615, 12.776], [4.509, 4.464, 10.685], [2.102, 9.278, 13.961], [6.692, 5.993, 10.572], [1.23, 4.45, 11.69], [0.319, 8.39, 12.393], [2.005, 0.041, 11.675], [10.291, 3.471, 24.959], [3.065, 9.083, 18.122], [8.4, 6.426, 19.776], [10.289, 10.161, 23.434], [5.04, 9.043, 23.147], [6.62, 4.952, 21.343], [6.712, 1.833, 18.419], [5.039, 6.321, 22.947], [5.04, 3.792, 23.137], [6.788, 3.472, 24.957], [2.34, 6.989, 15.193], [8.539, 9.046, 23.141], [4.995, 6.138, 20.845], [6.789, 4.91, 23.428], [10.292, 6.277, 24.899], [10.287, 1.028, 24.911], [3.404, 0.002, 21.209], [1.539, 9.042, 23.142], [9.528, 4.376, 18.778], [3.172, 5.268, 21.225], [1.539, 7.569, 24.531], [4.502, 4.448, 16.689], [0.859, 3.82, 19.817], [8.54, 3.796, 23.145], [4.81, 8.885, 18.788], [0.237, 0.007, 18.421], [7.637, 2.662, 20.175], [3.889, 1.637, 20.015], [5.047, 1.07, 22.95], [8.54, 6.324, 22.945], [3.286, 8.717, 24.961], [7.206, 10.028, 21.291], [3.78, 7.778, 20.984], [8.747, 6.286, 16.529], [8.391, 4.54, 20.505], [1.54, 2.322, 24.536], [8.577, 8.114, 21.015], [5.039, 7.57, 24.534], [6.439, 7.69, 20.911], [10.051, 10.092, 21.24], [10.292, 4.908, 23.428], [3.29, 6.275, 24.903], [1.544, 6.319, 22.945], [10.288, 8.719, 24.958], [3.289, 10.156, 23.433], [8.618, 1.074, 20.888], [6.789, 6.278, 24.902], [6.79, 8.72, 24.96], [8.541, 1.076, 22.95], [1.241, 0.357, 20.263], [1.541, 3.789, 23.141], [4.828, 3.019, 18.781], [3.291, 3.469, 24.958], [3.29, 4.907, 23.428], [8.539, 7.574, 24.53], [5.041, 2.324, 24.532], [3.292, 1.027, 24.902], [5.224, 9.292, 20.67], [1.536, 1.069, 22.953], [1.399, 3.246, 17.933], [6.066, 2.706, 14.469], [6.79, 10.162, 23.435], [9.702, 6.352, 18.228], [1.76, 8.827, 19.722], [1.059, 5.888, 19.374], [8.54, 2.323, 24.536], [10.377, 7.511, 21.327], [10.317, 1.96, 20.274], [6.794, 1.029, 24.91], [2.2, 2.45, 20.537], [2.135, 3.137, 15.551], [1.768, 7.043, 20.888], [5.636, 0.688, 19.663], [9.051, 9.753, 16.696], [10.195, 4.562, 21.339], [2.881, 6.995, 17.624], [8.965, 8.158, 14.913], [5.853, 0.38, 14.623], [8.328, 0.439, 18.836], [2.84, 0.572, 18.73], [9.352, 9.936, 18.156], [10.147, 3.372, 16.07], [9.136, 8.588, 18.926], [7.805, 4.094, 15.282], [1.153, 5.294, 16.572], [6.664, 8.206, 15.213], [5.84, 5.69, 14.459], [6.758, 3.911, 17.756], [1.069, 3.594, 16.478], [8.597, 4.764, 13.171], [1.786, 6.71, 16.628], [5.258, 4.328, 17.96], [6.627, 1.161, 16.677], [4.044, 3.874, 14.193], [5.161, 5.518, 18.894], [4.432, 7.941, 13.919]]}, "structure_after_r2SCAN": {"cell_angstrom": [10.5, 10.5, 30.0], "elements": "O O O O O O Si Si O Si Si O Si Si O O O Si O O O O O Si O Si O O O O O O Si O O Si Si Si O Si O O O O Si O O O Si O O Si Si Si O Si O O O Si O Si O O O Si O O O Si O O O Hf O Hf O O Hf O O O O O Hf Hf O O O O O O Hf O Hf O O O O Hf O O O O O O Hf Hf Hf Hf O O Hf O O O Hf Hf O O O Hf O O O Hf Hf Hf O Hf O O O Hf Hf O O Hf O O O O O Hf O O O O Ac Ac O O P O O Ac O O O O P O P P O Ac O O", "tags": "010010110101110000001111100001100101110110010101000011100010001111111111211221122212122212112112111122211112121122222122212122222121121112112111111111111111111111111111", "positions_angstrom": [[6.141, 8.973, 7.334], [0.034, 3.292, 11.86], [9.391, 1.949, 9.094], [10.166, 5.298, 6.288], [0.859, 7.748, 9.901], [6.963, 2.756, 8.447], [8.342, 3.208, 9.233], [1.109, 9.657, 12.747], [1.742, 6.793, 5.516], [4.877, 8.713, 10.342], [8.683, 5.002, 6.894], [8.913, 0.322, 11.176], [8.969, 3.486, 12.208], [3.052, 8.139, 14.748], [5.403, 3.307, 6.489], [3.148, 7.397, 7.693], [1.824, 9.548, 8.017], [3.17, 6.574, 6.288], [3.683, 3.306, 8.467], [4.172, 9.455, 9.083], [6.496, 8.546, 10.458], [8.62, 2.103, 13.075], [8.837, 7.384, 10.957], [3.409, 3.32, 10.055], [4.387, 7.125, 10.331], [0.199, 6.823, 6.038], [8.494, 9.266, 6.61], [4.538, 7.1, 5.56], [6.724, 8.22, 5.039], [3.599, 1.826, 10.685], [2.265, 4.505, 12.827], [7.877, 6.436, 6.673], [0.592, 8.653, 8.604], [1.938, 3.926, 10.279], [10.077, 9.801, 9.088], [9.038, 0.416, 9.57], [10.446, 7.268, 11.138], [5.865, 7.025, 14.093], [7.638, 0.006, 8.848], [7.244, 7.289, 11.187], [0.529, 7.288, 16.927], [3.407, 5.007, 6.54], [8.854, 4.558, 8.468], [0.388, 5.792, 11.475], [5.357, 8.448, 5.977], [6.846, 7.335, 12.766], [4.016, 9.436, 6.319], [3.808, 1.127, 13.208], [8.147, 7.855, 5.828], [7.968, 3.675, 6.209], [6.979, 1.038, 6.501], [7.304, 10.127, 7.322], [3.472, 0.582, 11.749], [5.181, 5.711, 9.969], [8.017, 10.052, 13.598], [4.506, 4.257, 7.455], [0.11, 7.644, 7.44], [5.345, 5.358, 8.369], [3.369, 8.942, 16.099], [3.329, 9.028, 7.768], [9.567, 7.525, 5.06], [6.842, 2.643, 6.837], [8.111, 3.454, 10.807], [10.504, 0.179, 13.32], [4.494, 9.782, 11.526], [8.986, 0.54, 12.788], [4.492, 4.412, 10.681], [2.075, 9.084, 13.904], [6.679, 5.924, 10.534], [1.211, 4.393, 11.67], [0.246, 8.31, 12.365], [1.981, -0.12, 11.601], [10.176, 3.045, 24.92], [2.949, 8.703, 18.08], [8.298, 6.059, 19.736], [10.174, 9.736, 23.394], [4.925, 8.617, 23.107], [6.51, 4.55, 21.313], [6.568, 1.396, 18.364], [4.924, 5.895, 22.908], [4.925, 3.366, 23.098], [6.673, 3.046, 24.917], [2.216, 6.728, 15.125], [8.424, 8.621, 23.101], [4.893, 5.736, 20.802], [6.674, 4.484, 23.388], [10.177, 5.852, 24.859], [10.172, 0.602, 24.871], [3.281, -0.394, 21.182], [1.424, 8.616, 23.102], [9.437, 4.017, 18.742], [3.075, 4.848, 21.198], [1.424, 7.143, 24.491], [4.414, 4.127, 16.641], [0.764, 3.431, 19.768], [8.426, 3.371, 23.105], [4.69, 8.507, 18.764], [0.145, -0.368, 18.415], [7.536, 2.283, 20.158], [3.765, 1.251, 19.952], [4.932, 0.645, 22.91], [8.425, 5.898, 22.905], [3.172, 8.292, 24.921], [7.107, 9.62, 21.256], [3.67, 7.376, 20.962], [8.686, 5.99, 16.501], [8.288, 4.171, 20.439], [1.425, 1.897, 24.496], [8.462, 7.74, 20.948], [4.924, 7.145, 24.494], [6.317, 7.29, 20.876], [9.936, 9.703, 21.214], [10.177, 4.482, 23.388], [3.175, 5.849, 24.863], [1.429, 5.893, 22.905], [10.173, 8.293, 24.918], [3.174, 9.73, 23.393], [8.502, 0.704, 20.841], [6.674, 5.852, 24.862], [6.675, 8.294, 24.92], [8.426, 0.65, 22.91], [1.132, -0.031, 20.243], [1.426, 3.364, 23.101], [4.672, 2.607, 18.691], [3.176, 3.043, 24.918], [3.176, 4.482, 23.388], [8.424, 7.148, 24.49], [4.926, 1.898, 24.492], [3.177, 0.601, 24.862], [5.104, 8.902, 20.634], [1.421, 0.644, 22.913], [1.333, 2.919, 17.888], [6.053, 2.379, 14.53], [6.675, 9.736, 23.395], [9.624, 6.014, 18.181], [1.647, 8.425, 19.7], [0.984, 5.504, 19.354], [8.425, 1.898, 24.497], [10.256, 7.128, 21.306], [10.21, 1.569, 20.23], [6.679, 0.603, 24.87], [2.084, 2.056, 20.52], [2.068, 2.808, 15.491], [1.65, 6.664, 20.855], [5.527, 0.321, 19.705], [8.993, 9.44, 16.653], [10.078, 4.16, 21.302], [2.827, 6.617, 17.554], [8.918, 7.897, 14.814], [5.747, 0.063, 14.498], [8.23, 0.074, 18.794], [2.718, 0.177, 18.699], [9.262, 9.58, 18.115], [10.082, 3.03, 16.039], [9.03, 8.227, 18.874], [7.763, 3.846, 15.238], [1.088, 4.965, 16.505], [6.61, 7.967, 15.168], [5.786, 5.466, 14.36], [6.642, 3.455, 17.692], [1.006, 3.252, 16.422], [8.621, 4.705, 13.168], [1.713, 6.376, 16.569], [5.155, 3.915, 17.902], [6.259, 0.566, 16.751], [4.006, 3.591, 14.136], [5.096, 5.078, 18.878], [4.361, 7.732, 13.886]]}, "run_times": ["melt and quench of 2 cells with the learned potential PET-MAD, 64 runs (168 atoms): 2,144 to 7,727 s each on 4 vCPUs (AMD EPYC, Intel Xeon).", "r²SCAN relaxation, 127 runs (168 atoms): 392 to 2,006 s each on 16 vCPUs (AMD EPYC, Intel Xeon).", "HSE06 single point, 4 runs (168 atoms): 931 to 1,715 s each on 16 vCPUs (AMD EPYC, Intel Xeon)."]}